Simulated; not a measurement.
{"formula": "AgZnGa3", "space_group": "Cmcm", "property": "electric field gradients and quadrupole couplings", "method": {"name": "r²SCAN", "program": "dft", "known_error": "In our tests on 74 crystals, 83 quadrupole couplings of various elements lay typically 10% from the measured ones, and within 25% four times in five, though small ones can be far off."}, "notes": ["The gradients are for atoms at rest. Vzz is the tensor's principal value of largest size. A coupling is the size of eQVzz/h, for the isotope's tabulated quadrupole moment Q (Stone, IAEA, INDC(NDS)-0833, 2021). A site's number counts its element's sites in the structure's order."], "caution": "Some of these results are doubtful; see the notes after them.", "values": {"sites": {"Ag": {"Vzz_1e21_V_per_m2": 3.69, "asymmetry": 0.06}, "Zn": {"Vzz_1e21_V_per_m2": 2.93, "asymmetry": 0.04, "isotope": "67Zn", "quadrupole_coupling_size_MHz": 8.65, "highest_NQR_line_MHz": 2.59}, "Ga1": {"Vzz_1e21_V_per_m2": 1.4, "asymmetry": 0.51, "Vzz_axis": "along a (towards a neighbouring Ga)", "isotope": "69Ga", "quadrupole_coupling_size_MHz": 5.81, "highest_NQR_line_MHz": 3.03}, "Ga2": {"Vzz_1e21_V_per_m2": -3.65, "asymmetry": 0.8, "Vzz_axis": "towards a neighbouring Ga", "isotope": "69Ga", "quadrupole_coupling_size_MHz": 15.1, "highest_NQR_line_MHz": 8.3}}}, "structure": {"cell": {"a": 2.906, "b": 14.843, "c": 8.196}, "sites": [["Ag", "4a", 0, 0, 0], ["Zn", "4c", 0, 0.2506, 0.25], ["Ga", "4c", 0, 0.4255, 0.25], ["Ga", "8f", 0, 0.338, 0.5385]], "relaxed_in": "r²SCAN", "starting_structure": "a calculated one from the Alexandria database"}, "ground_state": {"method": "r²SCAN", "program": "dft", "energy_above_hull_meV_per_atom": 96, "magnetic_order": "none"}, "notes_on_the_results": {"notes": ["By Löwdin's projections, Ga1's p orbital along the axis of Vzz holds 0.73 electrons, and the two across it 0.80 each on average; Ga2's p orbital along the axis of Vzz holds 0.86 electrons, and the two across it 0.72 each on average. These counts move charge from anions to cations, so they compare only between sites with like neighbours, and to about 0.03 electron. In our tests an imbalance of under 0.2 electron followed the gradient poorly.", "At Ag and Zn, a coarser mesh of k-points may change the gradient by up to a quarter, or by 0.04 × 10²¹ V/m² where it is small."]}, "run_times": {"this_property": ["r²SCAN single point with electric field gradients, 2 runs (10 atoms): 13 s (1,080 k-points) and 26 s (2,240 k-points) on 16 vCPUs (AMD EPYC).", "r²SCAN single point (10 atoms, 540 k-points): 39 s on 4 vCPUs (AMD EPYC).", "Together these used 13 vCPU-minutes."]}}